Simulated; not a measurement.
{"formula": "Ba2CaTe3", "space_group": "P-3m1", "property": "relaxed structure and formation energy", "method": {"name": "r²SCAN+rVV10", "program": "dft", "known_error": "On compounds with a large volume per atom in our tests, it missed measured formation enthalpies by 0.06 eV per atom and volumes by 1.7% on average. Its competing phases and elements may have used any of our builds. Put on one zero, their energies agreed within 0.13 meV per atom in nine of ten, but about one magnetic run in fifty ended in another state."}, "notes": ["A learned potential took the relaxation's first steps, and DFT finished it. No distortion of lower symmetry was looked for, except any that an order of spins or orbitals brings, so the crystal may be unstable against one.", "The values with spin–orbit coupling rest on a further run, with no atom moved. All the others leave it out.", "The hull is built from a list of measured and predicted phases of these elements, in the same method. Most of those were relaxed by a learned potential and then loosely by DFT, which in a few left the potential's cell as it was.", "A label such as Te1 counts that element's sites, in the structure's order.", "The formation energy is relative to bcc Ba, fcc Ca and trigonal Te.", "Our list of phases has no other structure of this formula, so none was compared.", "The gap in r²SCAN+rVV10 is typically 20 to 30% too narrow, by our tests.", "With spin–orbit coupling a gap in r²SCAN+rVV10 is usually too narrow, so it needn't be nearer the real one than the gap without."], "structure": {"cell": {"a": 4.797, "c": 11.804}, "sites": [["Ba", "2d", "1/3", "2/3", 0.3227], ["Ca", "1a", 0, 0, 0], ["Te", "1b", 0, 0, 0.5], ["Te", "2d", "1/3", "2/3", 0.8551]], "relaxed_in": "r²SCAN+rVV10", "before_relaxation": {"source": "a calculated one from the Open Quantum Materials Database", "space_group": "P-3m1", "cell": {"a": 4.84, "c": 11.887}, "sites": [["Ba", "2d", "1/3", "2/3", 0.3224], ["Ca", "1a", 0, 0, 0], ["Te", "1b", 0, 0, 0.5], ["Te", "2d", "1/3", "2/3", 0.856]]}}, "values": {"formation_energy_eV_per_atom": -2.027, "energy_above_hull_meV_per_atom": 24, "cohesive_energy_eV_per_atom": 4.39, "band_gap_eV": 1.79, "gap_is_direct": false, "least_direct_gap_eV": 2.39, "density_g_per_cm3": 4.92, "volume_Å3_per_atom": 39.2, "magnetic_order": "none", "formation_energy_with_spin_orbit_eV_per_atom": -2.02, "band_gap_with_spin_orbit_eV": 1.55, "least_direct_gap_with_spin_orbit_eV": 2.16, "dimensions_of_bonding": 3, "is_polar": false, "nearest_neighbours_Å": {"Ca–Te": 3.26, "Ba–Te": 3.47}, "neighbours": {"Ba": "6 Te at 3.47 Å [BaTe₆ octahedron]", "Ca": "6 Te at 3.26 Å [CaTe₆ octahedron, angles 85 to 95°]", "Te1": "6 Ba at 3.47 Å", "Te2": "3 Ca at 3.26 Å and 3 Ba at 3.47 Å"}, "lowest_mixture_of_other_formulas": [{"formula": "BaTe", "space_group": "Fm-3m", "share_of_atoms": 0.667, "formation_energy_eV_per_atom": -2.114, "structure_is_from": "the Materials Project"}, {"formula": "CaTe", "space_group": "Fm-3m", "share_of_atoms": 0.333, "formation_energy_eV_per_atom": -1.927, "structure_is_from": "the Materials Project"}], "energy_above_that_mixture_meV_per_atom": 24}, "notes_on_the_results": {"notes": ["Through its 6 Te, Ba shares edges with 9 Ba and 3 Ca, and corners with 3 Ba (Ba–Te–Ba 180°) and 3 Ca. Through its 6 Te, Ca shares edges with 6 Ba and 6 Ca, and corners with 6 Ba.", "The relaxed crystal is itself among the listed phases, one from OQMD.", "No moments survive from a start with parallel spins.", "The band gap is indirect, from Γ to M. The least direct gap lies at M."]}, "run_times": {"relaxation_and_ground_state": ["The learned potential PET-MAD, first guess at the structure, which DFT may not use (6 atoms): 12 s on 4 vCPUs (Intel Xeon).", "r²SCAN+rVV10 single point, 2 runs (6 atoms): 6 s (36 k-points) and 9 s (50 k-points, spin-polarised) on 4 vCPUs (AMD EPYC).", "r²SCAN+rVV10 relaxation (6 atoms, 50 k-points, 5 steps): 12 s on 4 vCPUs (AMD EPYC).", "r²SCAN+rVV10 relaxation (6 atoms, 243 k-points, 3 steps): 7 s on 16 vCPUs (AMD EPYC).", "r²SCAN+rVV10 single point with band energies, 2 runs (6 atoms, 50 k-points): 8 s (bands at 20 k-points) and 10 s (bands at 52 k-points) on 4 vCPUs (AMD EPYC).", "r²SCAN+rVV10+SOC single point with band energies (6 atoms, 36 k-points, bands at 9 k-points): 16 s on 4 vCPUs (AMD EPYC).", "r²SCAN+rVV10+SOC single point with band energies (6 atoms, 36 k-points, with a search for the band edges over many further k-points): 14 s on 16 vCPUs (AMD EPYC).", "Together these used 10 vCPU-minutes."]}}